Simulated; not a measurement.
{"formula": "Fe3OF5", "space_group": "P1", "property": "orbital make-up of the electronic states", "method": {"name": "r²SCAN+U (U = 2.5 eV on Fe), with Löwdin's projections of the states", "program": "our DFT code", "known_error": "In our tests on eleven compounds of Cr to Ni, VASP's U, which acts on other orbitals than our DFT code's, gave the d states 1 to 9 points more of the valence edge, in one made the lowest empty state another band's, and moved the d states' centre up by up to 0.4 eV and the anion's p down by up to 0.6 in the five where those were compared, while another choice of orbitals often changes a share by 10 to 60% of itself."}, "notes": ["Our DFT code projects the states on free atoms' orbitals, made orthogonal by Löwdin's method, and our own script averages over energy, so counts and shares are approximate.", "A shell's centre is the mean energy of the middle 80% of its filled states, over all its element's atoms, and its marks are the means around their 10% and 90% points. Its count includes its share of the bonds, so a formally empty shell has one too.", "What a shell has below the lowest energy that is counted, as in the 2s bands of N, O and F, is left out, so its count can be short.", "Energies are from the valence-band top, and states are counted down to −12 eV. A shell may have gaps between its marks, so its centre is a mean and needn't be a level. Weight in a distant band can pull a mark far out, and the centre too.", "The U lowers the filled states of the shell that it acts on and raises the empty ones, so these figures depend on its size.", "The shares of the highest filled and the lowest empty state are means over any states that are degenerate with them. Those within 0.3 eV can differ, since a flatter band nearby can outweigh that state.", "The rest of the states lies in shells that aren't named, such as most elements' outer s, or in no orbital, as between the atoms. Most metals' empty p shells aren't projected on, so their neighbours' counts and shares take in part of that weight.", "The remaining notes are on the crystal's structure and ground state.", "In our tests on five chlorides and bromides, the gap in r²SCAN with a U was up to 1.5 eV too narrow. We have tested no fluoride, whose gap may be several eV too narrow.", "r²SCAN+U can choose the wrong magnetic order, or give one to a crystal that really has none."], "caution": "The crystal's structure or ground state is in some doubt; see the notes after the results.", "values": {"filled_shells": {"Fe 3d": {"electrons_per_atom": 6.0, "centre_eV": -4.54, "lower_mark_eV": -8.3, "upper_mark_eV": -1.0}, "O 2p": {"electrons_per_atom": 5.2, "centre_eV": -3.4, "lower_mark_eV": -6.6, "upper_mark_eV": -1.6}, "F 2p": {"electrons_per_atom": 5.7, "centre_eV": -5.77, "lower_mark_eV": -7.6, "upper_mark_eV": -3.8}}, "shares_within_0.3_eV_of_the_valence_band_top_percent": {"Fe 3d": 94, "F 2p": 3, "O 2p": 2, "the rest": 1}, "shares_within_0.3_eV_of_the_conduction_band_bottom_percent": {"Fe 3d": 90, "O 2p": 5, "F 2p": 4, "the rest": 1}, "shares_of_the_highest_filled_state_percent": {"Fe 3d": 91, "O 2p": 4, "F 2p": 3, "the rest": 2}, "shares_of_the_lowest_empty_state_percent": {"Fe 3d": 94, "F 2p": 4, "the rest": 1}}, "structure": {"cell": {"a": 4.697, "b": 5.684, "c": 7.961, "alpha": 91.7, "beta": 90.36, "gamma": 90.05}, "sites": [["Fe", "1a", 0, 0, 0], ["Fe", "1a", 0.0093, 0.6822, 0.6903], ["Fe", "1a", 0.4446, 0.5207, 0.0205], ["Fe", "1a", 0.4815, 0.8362, 0.3348], ["Fe", "1a", 0.4958, 0.1898, 0.665], ["Fe", "1a", 0.9914, 0.3646, 0.3259], ["O", "1a", 0.2008, 0.7075, 0.8915], ["O", "1a", 0.2903, 0.5424, 0.2316], ["F", "1a", 0.1818, 0.0434, 0.2363], ["F", "1a", 0.1816, 0.3962, 0.5835], ["F", "1a", 0.2754, 0.8891, 0.5708], ["F", "1a", 0.2944, 0.2201, 0.9048], ["F", "1a", 0.6881, 0.1575, 0.4308], ["F", "1a", 0.6919, 0.8, 0.0929], ["F", "1a", 0.6956, 0.4874, 0.775], ["F", "1a", 0.7748, 0.3083, 0.0873], ["F", "1a", 0.7914, 0.6632, 0.4623], ["F", "1a", 0.7918, 0.9746, 0.7558]], "relaxed_in": "r²SCAN+U (U = 2.5 eV on Fe)", "starting_structure": "a calculated one from the Alexandria database"}, "ground_state": {"method": "r²SCAN+U", "program": "our DFT code", "energy_above_hull_meV_per_atom": 37, "magnetic_order": "ferrimagnetic"}, "notes_on_the_results": {"notes": ["The remaining notes are on the crystal's structure and ground state.", "Another structure of this formula, one from the Materials Project in space group C2/m, lies 23 meV per atom below the crystal.", "The electrons with a U may settle in several states, and this is the lowest that a search found in this cell."]}, "run_times": {"this_property": ["Our DFT code, r²SCAN+U single point with density of states (18 atoms, 120 k-points, 840-point k-mesh for the density of states, spin-polarised): 5.5 min on 16 vCPUs (Intel Xeon)."]}}